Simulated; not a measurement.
{"formula": "HfS2", "space_group": "P6_3/mmc", "property": "refractive index and optical absorption", "method": {"name": "r²SCAN+rVV10 by independent particles, moved to HSE06's gap, without excitons, local fields, phonons or spin–orbit coupling", "program": "dft", "known_error": "In our tests on 54 crystals with direct gaps over 1.2 eV, it missed the refractive index measured below the gap by 3% on average, while Abbe numbers were about a quarter too high, and absorption near the edge was often only half the measured."}, "notes": ["Local fields would lower the index and the absorption most for light polarised perpendicular to its layers. In our tests on four layered semiconductors, that index less the one within the layers was 0.2 to 0.6 too high, so a large birefringence may be half the real one, and a small one many times too small or of the wrong sign.", "The onsets share the error of HSE06's gap. In our tests on 150 semiconductors to which it gave 1 to 4 eV, HSE06 missed the measured gap by 0.3 eV on average, and was up to about 1 eV too narrow in ionic ones.", "Coordinates of k are in the reciprocal axes of the conventional cell.", "The remaining notes are on the crystal's structure and ground state.", "The gap in r²SCAN+rVV10 is typically 20 to 30% too narrow, by our tests."], "caution": "The crystal's structure or ground state is in some doubt; see the notes after the results.", "values": {"refractive_index_at_long_wavelengths": 2.63, "electronic_permittivity": 6.93, "refractive_index_at_589_nm": 2.93, "refractive_index_at_589_nm_by_polarisation": {"across c": 3.08, "along c": 2.62}, "birefringence_at_long_wavelengths": 0.347, "birefringence_at_589_nm": 0.451, "abbe_number": null, "onset_of_direct_absorption_at_1_per_μm_eV": 2.61, "onset_above_band_gap_eV": 0.74, "onset_of_direct_absorption_at_10_per_μm_eV": 2.96, "direct_absorption_at_589_nm_per_μm": 0, "efficiency_of_an_ideal_solar_cell_0.5_μm_thick_by_direct_absorption_percent": 6.8}, "measured": ["Measured on HfS2 (P-3m1): electronic permittivity 6.2 (in the basal plane, infrared reflectivity).", "Measured on HfS2 (CdI2 type, P-3m1): electronic permittivity 5.3 (in the basal plane, 298 K, infrared reflectance).", "Measured on HfS2 (P-3m1): refractive index 2.49."], "structure": {"cell": {"a": 3.63, "c": 12.9}, "sites": [["Hf", "2a", 0, 0, 0], ["S", "4f", "1/3", "2/3", 0.1114]], "relaxed_in": "r²SCAN+rVV10", "starting_structure": "a calculated one from the Alexandria database"}, "ground_state": {"method": "r²SCAN+rVV10", "program": "dft", "energy_above_hull_meV_per_atom": 26, "magnetic_order": "none"}, "notes_on_the_results": {"notes": ["Every transition is moved up by 0.58 eV, which makes the least direct gap 2.58 eV, as in HSE06. The band gap in HSE06 is 1.88 eV, and without phonons nothing is absorbed between the two.", "The transition across r²SCAN+rVV10's least direct gap, at a point near k = (0.25, 0, 0), is weak: its Kane energy 2|p|²/m is 0.30 eV, as a mean over polarisations (0.00 across c and 0.89 along c). The first transition at that point whose mean Kane energy is 1 eV or more lies 0.87 eV higher.", "Some polarisation reaches 1 per μm at 2.58 eV, and at 2.90 eV all of them do, a spread of 0.32 eV. By axis, it is first reached at 2.90 eV across c and 2.58 eV along c.", "Up to 10 eV, the mean ε₂, smoothed, has peaks of 16 at 3.5 eV and 8.3 at 6.6 eV.", "The mean index rises by 0.3782 from 656 to 486 nm, for an Abbe number of 5.1, which doesn't count, since the crystal absorbs at or near those wavelengths.", "Sunlight (AM1.5G) offers 17.6 mA/cm² above the band gap of 1.88 eV, of which a film 500 nm thick on a mirror, with no reflection at its front, absorbs 4.8 by direct transitions. With only the radiative loss of a perfect absorber with that gap, a film's efficiency would be 6.8%. With so indirect a gap a real film also absorbs with a phonon's help, as silicon does, and could be far more efficient.", "Spin–orbit coupling, which is left out, narrows the band gap by 0.06 eV, but hardly changes the least direct one.", "The remaining notes are on the crystal's structure and ground state.", "The crystal lies 26 meV per atom above another structure of this formula, in space group P-3m1."]}, "run_times": {"this_property": ["HSE06 single point with band energies (6 atoms, 192 k-points, bands at 3 k-points): 22 s on 16 vCPUs (AMD EPYC).", "r²SCAN+rVV10 single point with independent-particle optics, 2 runs (6 atoms, 192 k-points): 8 s (1 k-point for the optics, 22 empty bands) and 1.8 min (38 empty bands) on 4 vCPUs (AMD EPYC).", "Together these used 14 vCPU-minutes."]}}